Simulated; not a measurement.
{"formula": "Ti2W2Rh", "space_group": "I4/mmm", "property": "electric field gradients and quadrupole couplings", "method": {"name": "r²SCAN", "program": "dft", "known_error": "In our tests on 74 crystals, 83 quadrupole couplings of various elements lay typically 10% from the measured ones, and within 25% four times in five, though small ones can be far off."}, "notes": ["The gradients are for atoms at rest. Vzz is the tensor's principal value of largest size. A coupling is the size of eQVzz/h, for the isotope's tabulated quadrupole moment Q (Stone, IAEA, INDC(NDS)-0833, 2021).", "Spin–orbit coupling is left out, which can move the gradients at and beside W. In our tests it moved some heavy elements' by next to nothing, and Bi's in Bi₂Se₃ by over half.", "We haven't compared a gradient at W with measurement, so the known error doesn't cover it."], "caution": "Some of these results are doubtful; see the notes after them.", "values": {"sites": {"Ti": {"Vzz_1e21_V_per_m2": -0.05, "asymmetry": 0.0, "Vzz_axis": "along c", "isotope": "49Ti", "quadrupole_coupling_size_MHz": 0.31, "highest_NQR_line_MHz": 0.066}, "W": {"Vzz_1e21_V_per_m2": 10.3, "asymmetry": 0.0}, "Rh": {"Vzz_1e21_V_per_m2": -7.35, "asymmetry": 0.0}}}, "structure": {"cell": {"a": 3.125, "c": 15.757}, "sites": [["Ti", "4e", 0, 0, 0.4014], ["W", "4e", 0, 0, 0.2017], ["Rh", "2a", 0, 0, 0]], "relaxed_in": "r²SCAN", "starting_structure": "a guess, made by putting other elements into another crystal's structure, and relaxing or resizing it with learned potentials"}, "ground_state": {"method": "r²SCAN", "program": "dft", "energy_above_hull_meV_per_atom": 0, "magnetic_order": "none"}, "notes_on_the_results": {"notes": ["At Ti, a coarser mesh of k-points changes the gradient by 25%.", "At W and Rh, a coarser mesh of k-points may change the gradient by up to a quarter, or by 0.04 × 10²¹ V/m² where it is small."]}, "run_times": {"this_property": ["r²SCAN single point with electric field gradients, 2 runs (5 atoms): 14 s (2,700 k-points) and 22 s (5,400 k-points) on 4 vCPUs (AMD EPYC)."]}}